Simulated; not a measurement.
{"formula": "ZnSe", "space_group": "P6_3mc", "property": "lattice thermal conductivity", "of": {"temperature_K": 300}, "method": {"name": "the phonons' Boltzmann equation with three-phonon, four-phonon and isotope scattering, and wave-like tunnelling between branches, on forces from r²SCAN", "program": "The DFT code, phono3py 4.13 and FourPhonon 1.3, with our own scripts for the force constants", "known_error": "In our test of r²SCAN near 300 K on 44 crystals that are bonded in three dimensions, it lay typically 13% above single crystals' measured values and 50% above polycrystals', and one in ten was off by a factor of 2."}, "notes": ["The conductivity is a mean over directions, for the perfect lattice as it is at 0 K, whether or not that survives to this temperature.", "The force constants were fitted to the forces in 108 randomly displaced supercells, with Born charges found by perturbation theory with r²SCAN.", "The strongest bonds set the cubic forces' share, which says little of a loosely held atom.", "The carriers' medians are weighted by the heat that each mode carries, and that of the free path needn't be the product of the other two. These medians follow whichever modes still carry the heat, so more scattering can raise them.", "Branches are counted from the lowest at each wavevector.", "The phonons' mesh has 1,445 wavevectors, and a listed mode's share of the heat is that of all its equivalent wavevectors together. The modes nearest Γ also stand for the longer waves that the mesh misses, so their shares, and those of the lowest frequencies, depend on the mesh. The four-phonon rates are sampled at random, so the lifetime and share of a mode that is scattered mostly that way can be far off.", "Tunnelling between branches is in the conductivity, and is left out of the shares of the heat and of the medians.", "The grains' walls are taken to scatter every phonon. The values by axis within one grain include tunnelling.", "An element's sites are numbered in the order in which the structure lists them.", "Wavevectors q are in the reciprocal axes of the conventional cell.", "The remaining notes are on the crystal's structure and ground state.", "A crystal with this formula and space group has been made, but this one began from another, predicted structure, and needn't have the same arrangement of atoms.", "The gap in r²SCAN is typically 20 to 30% too narrow, by our tests."], "values": {"conductivity_W_per_m_K": 15, "conductivity_by_axis_W_per_m_K": {"a": 16, "b": 16, "c": 15}, "isotopically_pure_conductivity_W_per_m_K": 16, "conductivity_in_100_nm_grains_W_per_m_K": 7.0, "conductivity_by_axis_within_one_100_nm_grain_W_per_m_K": {"a": 7.3, "b": 7.3, "c": 6.3}, "frequency_below_which_heat_is_carried_in_100_nm_grains_cm-1": {"50%": 68, "90%": 130}, "percent_of_heat_by_the_lowest_three_branches_in_100_nm_grains": 37, "lattice_thermal_diffusivity_mm2_per_s": 8.9, "isochoric_heat_capacity_MJ_per_m3_K": 1.73, "heat_carriers": {"median_free_path_nm": 120, "median_speed_km_per_s": 2.2, "median_lifetime_ps": 56, "percent_of_heat_capacity_that_carries_half_the_heat": 1.4}, "frequency_below_which_heat_is_carried_cm-1": {"50%": 46, "90%": 101}, "percent_of_heat_by_frequency_cm-1": {"0 to 20": 11, "20 to 40": 33, "40 to 60": 19, "60 to 80": 16, "80 to 100": 10, "100 to 120": 5, "120 to 140": 1, "over 140": 4}, "percent_of_heat_by_branch": {"1": 19, "2": 19, "3": 21, "4": 7, "5": 5, "6": 2, "7 to 24": 28}, "modes_that_carry_the_most_heat": [{"branch": 3, "at": "q = (1/17, 0, 1/5)", "equivalent_wavevectors": 12, "frequency_cm-1": 33, "speed_km_per_s": 4.3, "lifetime_ps": 170, "percent_of_heat": 6.0}, {"branch": 3, "at": "q = (1/17, 0, 0)", "equivalent_wavevectors": 6, "frequency_cm-1": 26, "speed_km_per_s": 4.5, "lifetime_ps": 260, "percent_of_heat": 5.9}, {"branch": 2, "at": "q = (1/17, 0, 1/5)", "equivalent_wavevectors": 12, "frequency_cm-1": 20, "speed_km_per_s": 2.7, "lifetime_ps": 200, "percent_of_heat": 2.8}, {"branch": 1, "at": "q = (1/17, 0, 1/5)", "equivalent_wavevectors": 12, "frequency_cm-1": 17, "speed_km_per_s": 2.2, "lifetime_ps": 220, "percent_of_heat": 2.1}, {"branch": 1, "at": "q = (1/17, 0, 0)", "equivalent_wavevectors": 6, "frequency_cm-1": 12, "speed_km_per_s": 2.1, "lifetime_ps": 380, "percent_of_heat": 2.0}, {"branch": 2, "at": "q = (1/17, 0, 0)", "equivalent_wavevectors": 6, "frequency_cm-1": 13, "speed_km_per_s": 2.2, "lifetime_ps": 340, "percent_of_heat": 2.0}, {"branch": 3, "at": "q = (0, 0, 1/5)", "equivalent_wavevectors": 2, "frequency_cm-1": 25, "speed_km_per_s": 4.8, "lifetime_ps": 220, "percent_of_heat": 1.9}, {"branch": 5, "at": "q = (1/17, 0, 2/5)", "equivalent_wavevectors": 12, "frequency_cm-1": 51, "speed_km_per_s": 4.3, "lifetime_ps": 61, "percent_of_heat": 1.7}], "heat_capacity_weighted_anharmonic_linewidth_percent_of_frequency": 0.95, "cubic_forces_at_classical_thermal_displacements_percent_of_harmonic": 21, "four_phonon_percent_of_heat_carrying_phonons_scattering": 15, "tunnelling_percent_of_conductivity": 1}, "measured": ["Measured on ZnSe (F-43m): thermal conductivity 19 W/(m K) (300 K).", "Measured on ZnSe (F-43m): thermal conductivity 18 W/(m K) (polycrystal, CVD).", "Measured on ZnSe (F-43m): thermal conductivity 18 W/(m K) (300 K, CVD material).", "Measured on ZnSe (F-43m): thermal conductivity 19 W/(m K) (298 K).", "Measured on ZnSe (sphalerite, F-43m): thermal conductivity 19 W/(m K)."], "structure": {"cell": {"a": 4.004, "c": 13.112}, "sites": [["Zn", "2a", 0, 0, 0], ["Zn", "2b", "1/3", "2/3", 0.2498], ["Se", "2a", 0, 0, 0.187], ["Se", "2b", "1/3", "2/3", 0.4374]], "relaxed_in": "r²SCAN", "starting_structure": "a calculated one from the Alexandria database"}, "ground_state": {"method": "r²SCAN", "program": "dft", "energy_above_hull_meV_per_atom": 0, "magnetic_order": "none"}, "notes_on_the_results": {"notes": ["The conductivity would be 20% higher without four-phonon scattering, and 3% lower in the relaxation-time approximation.", "Our own correction for the longest sound waves, which phono3py's mesh samples poorly, gives 10% of the conductivity.", "By the fitted force constants, the lowest optical mode at Γ is 44 cm⁻¹, moving the atoms mostly perpendicular to c, with 51% of its kinetic energy on Se (45% on Se1) and 49% on Zn (42% on Zn2); and the lowest mode of the waves that double the cell, at A, is 26 cm⁻¹, moving the atoms mostly perpendicular to c, with 54% of its kinetic energy on Se (27% on Se1 and 26% on Se2) and 46% on Zn (24% on Zn2 and 23% on Zn1). Under 40 cm⁻¹ the fit can be off by tens of cm⁻¹, and can hide a weak instability. A mode can be low because its atoms are heavy, so these shares needn't show which atom is held most loosely.", "A separate calculation of its harmonic spectrum, by frozen waves, found no imaginary mode at its own wavevectors."]}, "run_times": {"this_property": ["Drawing of randomly displaced supercells: 1 s on 4 vCPUs (Intel Xeon).", "r²SCAN single point, 64 runs: from 7 s (40 atoms, 8 k-points) to 45 s (32 atoms, 16 k-points) on 16 vCPUs (Intel Xeon), summing to 22 min.", "r²SCAN single point, 48 runs: from 29 s (24 atoms, 16 k-points) to 58 s (32 atoms, 12 k-points) on 4 vCPUs (Intel Xeon), summing to 32 min.", "r²SCAN DFPT permittivity and Born charges with their ground state (8 atoms, 98 k-points, 300-point k-mesh for the density and further k-points of its own for the field's response): 1.8 min on 4 vCPUs (Intel Xeon).", "phono3py and FourPhonon, phonon Boltzmann transport with three-phonon scattering and randomly sampled four-phonon processes, after a fit of force constants to given forces (8 atoms, 1,445 three-phonon q-points): 3.1 min on 16 vCPUs (AMD EPYC).", "Together these used 8.9 vCPU-hours."]}}